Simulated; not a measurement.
{"formula": "Au2AsP2", "space_group": "C2/m", "property": "relaxed structure and formation energy", "method": {"name": "r²SCAN", "program": "dft", "known_error": "On compounds other than oxides and halides in our tests, it missed measured formation enthalpies by 0.06 eV per atom and volumes by 1.6% on average. Its competing phases and elements may have used one too. Put on one zero, their energies agreed within 0.13 meV per atom in nine of ten, but about one magnetic run in fifty ended in another state."}, "notes": ["A learned potential took the relaxation's first steps, and DFT finished it. No distortion of lower symmetry was looked for, except any that an order of spins or orbitals brings, so the crystal may be unstable against one.", "The values with spin–orbit coupling rest on a further run, with no atom moved. All the others leave it out.", "The hull is built from a list of measured and predicted phases of these elements, in the same method. Most of those were relaxed by a learned potential and then loosely by DFT, which in a few left the potential's cell as it was.", "In our tests the cohesive energies of 22 transition metals missed by 0.4 eV per atom on average, and a compound carries its elements' errors in proportion.", "A label such as Au1 counts that element's sites, in the structure's order.", "The formation energy is relative to fcc Au, black As (not its usual form) and black P (measured enthalpies usually start from red P or else from white P, which lies higher).", "Our list of phases has no other structure of this formula, so none was compared."], "caution": "Some of these results are doubtful; see the notes after them.", "structure": {"cell": {"a": 5.94, "b": 14.712, "c": 4.866, "beta": 109.23}, "sites": [["Au", "4e", 0.25, 0.25, 0], ["Au", "4h", 0, 0.1194, 0.5], ["As", "4i", 0.2952, 0, 0.0209], ["P", "8j", 0.175, 0.3729, 0.6723]], "relaxed_in": "r²SCAN", "before_relaxation": {"source": "a calculated one, made by putting other elements into a structure from the Materials Project or the Crystallography Open Database and relaxing it with the learned potential PET-OMat", "space_group": "C2/m", "cell": {"a": 5.972, "b": 14.872, "c": 4.923, "beta": 111.35}, "sites": [["Au", "4e", 0.25, 0.25, 0], ["Au", "4h", 0, 0.1172, 0.5], ["As", "4i", 0.2877, 0, 0.0077], ["P", "8j", 0.1802, 0.3738, 0.6759]]}}, "values": {"formation_energy_eV_per_atom": -0.157, "energy_above_hull_meV_per_atom": 0, "cohesive_energy_eV_per_atom": 3.45, "band_gap_eV": 0.0, "states_at_fermi_level_per_eV_per_atom": 0.01, "unenhanced_sommerfeld_coefficient_mJ_per_K2_per_mol_of_atoms": 0.02, "density_g_per_cm3": 8.78, "volume_Å3_per_atom": 20.08, "magnetic_order": "none", "formation_energy_with_spin_orbit_eV_per_atom": -0.156, "band_gap_with_spin_orbit_eV": 0.0, "states_at_fermi_level_with_spin_orbit_per_eV_per_atom": 0.014, "dimensions_of_bonding": 3, "is_polar": false, "nearest_neighbours_Å": {"P–P": 2.2, "Au–P": 2.35, "As–P": 2.36}, "neighbours": {"Au1": "2 P at 2.35 Å (180° apart) and 2 Au at 2.97 Å", "Au2": "2 P at 2.35 Å (174° apart), 2 Au at 3.07 Å and 2 As at 3.11 Å [AuP₂As₂, with angles of 91, 93, 111 and 174°]", "As": "2 P at 2.36 Å, 1 As at 2.51 Å and 2 Au at 3.11 Å", "P": "1 P at 2.20 Å, 2 Au at 2.35 Å and 1 As at 2.36 Å"}, "lowest_mixture_of_other_formulas": [{"formula": "Au2P3", "space_group": "C2/m", "share_of_atoms": 0.667, "formation_energy_eV_per_atom": -0.166, "structure_is_from": "the Materials Project"}, {"formula": "Au2As3", "space_group": "C2/m", "share_of_atoms": 0.333, "formation_energy_eV_per_atom": -0.048, "structure_is_by_analogy": true}], "energy_above_that_mixture_meV_per_atom": -31}, "notes_on_the_results": {"notes": ["The states at the Fermi level are averaged over about 0.1 eV. The mesh of k-points doesn't resolve so few, so they and the Sommerfeld coefficient are only rough.", "No lower state came from starting with parallel spins.", "It has no gap, as the valence and conduction bands overlap, by at least 0.11 eV.", "With spin–orbit coupling it has no gap, as the valence and conduction bands overlap by at least 0.17 eV. Without it there is none, as they overlap by at least 0.11 eV. The two overlaps come from different k-points, so a change in them needn't all be the coupling's.", "Its bands, in r²SCAN, touch or overlap only slightly, and that functional can close a real gap."]}, "run_times": {"relaxation_and_ground_state": ["The learned potential PET-MAD, first guess at the structure, which DFT may not use (10 atoms): 11 s on 4 vCPUs (Intel Xeon).", "r²SCAN single point, 3 runs (10 atoms): from 13 s (48 k-points, spin-polarised) to 21 s (256 k-points) on 4 vCPUs (AMD EPYC), summing to 47 s.", "r²SCAN single point, 3 runs (10 atoms): from 7 s (168 k-points, spin-polarised, light settings) to 14 s (525 k-points) on 16 vCPUs (AMD EPYC), summing to 29 s.", "r²SCAN relaxation (10 atoms, 240 k-points, 7 steps): 18 s on 16 vCPUs (AMD EPYC).", "r²SCAN single point with band energies (10 atoms, 135 k-points, bands at 199 k-points): 14 s on 16 vCPUs (AMD EPYC).", "r²SCAN single point with band energies (10 atoms, 135 k-points, bands at 18 k-points): 17 s on 4 vCPUs (AMD EPYC).", "r²SCAN single point with density of states (10 atoms, 108 k-points, 864-point k-mesh for the density of states): 12 s on 16 vCPUs (AMD EPYC).", "r²SCAN+SOC single point with density of states (10 atoms, 108 k-points, 864-point k-mesh for the density of states): 35 s on 16 vCPUs (AMD EPYC).", "r²SCAN+SOC single point with band energies (10 atoms, 108 k-points, bands at 13 k-points): 15 s on 16 vCPUs (AMD EPYC).", "Together these used 38 vCPU-minutes."]}}